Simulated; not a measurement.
{"formula": "In15SnO24", "space_group": "R-3", "property": "Bader charges", "method": {"name": "r²SCAN, with Bader's analysis of the density", "program": "our DFT code", "known_error": "In our tests on over 100 crystals, our DFT code's and VASP's mean charges of an element differed by 0.01 e in the median, and by about 0.3 e at most, in perchlorates, where our DFT code's match a calculation with all the electrons."}, "notes": ["A Bader charge is not an oxidation state: in a salt it's usually smaller, and in an alloy it also counts how the atoms share the space.", "Our own script averages the atoms' charges, and gives any maximum of the density on a bond between two like atoms of a non-metal or metalloid to those atoms.", "Electrons between the atoms, as in an electride, count as an atom's unless the density has a maximum there.", "The values leave out spin–orbit coupling."], "structure": {"cell": {"a": 14.375, "c": 8.834}, "sites": [["In", "9d", 0.5, 0, 0.5], ["In", "18f", 0.0122, 0.2398, 0.5218], ["In", "18f", 0.0716, 0.8944, 0.1439], ["Sn", "3b", 0, 0, 0.5], ["O", "18f", 0.0009, 0.7297, 0.2379], ["O", "18f", 0.0105, 0.5277, 0.2531], ["O", "18f", 0.0635, 0.8987, 0.8921], ["O", "18f", 0.0701, 0.1468, 0.3836]], "relaxed_in": "r²SCAN", "starting_structure": "a calculated one from the Materials Project"}, "values": {"mean_charges_e": {"In": 1.92, "Sn": 2.49, "O": -1.31}, "mean_basin_volumes_Å3": {"In": 12.6, "Sn": 10.7, "O": 13.6}}, "ground_state": {"method": "r²SCAN", "program": "our DFT code", "energy_above_hull_meV_per_atom": 3, "magnetic_order": "none"}, "notes_on_the_results": {"notes": ["The remaining notes are on the crystal's structure and ground state.", "The ground state's Fermi level lies about 1.7 eV above a gap of about 1.5 eV, with 1 electron between them for every 40 atoms."]}, "run_times": {"this_property": ["Our DFT code, r²SCAN single point with Bader charges (40 atoms, 6×6×6 k-mesh): 41 s on 16 vCPUs (AMD EPYC)."]}}